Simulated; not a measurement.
{"formula": "C18H16CuNa2O16", "space_group": "P-1", "property": "orbital make-up of the electronic states", "method": {"name": "r²SCAN+rVV10, with Löwdin's projections of the states", "program": "our DFT code", "known_error": "In our tests on 61 crystals, our DFT code and VASP agreed within 0.05 eV on a centre and 1 point on a share nine times in ten, but another choice of orbitals often changes a share by 10 to 60% of itself, and typically moves a centre by 0.1 eV, or by 0.3 for an early metal's d and 0.7 for a metal's p."}, "notes": ["Our DFT code projects the states on free atoms' orbitals, made orthogonal by Löwdin's method, and our own script averages over energy, so counts and shares are approximate.", "A shell's centre is the mean energy of the middle 80% of its filled states, over all its element's atoms, and its marks are the means around their 10% and 90% points. Its count includes its share of the bonds, so a formally empty shell has one too.", "What a shell has below the lowest energy that is counted, as in the 2s bands of N, O and F, is left out, so its count can be short.", "Energies are from the valence-band top, and states are counted down to −12 eV. A shell may have gaps between its marks, so its centre is a mean and needn't be a level. Weight in a distant band can pull a mark far out, and the centre too.", "The shares of the highest filled and the lowest empty state are means over any states that are degenerate with them. Those within 0.3 eV can differ, since a flatter band nearby can outweigh that state.", "The rest of the states lies in shells that aren't named, such as most elements' outer s, or in no orbital, as between the atoms. Most metals' empty p shells aren't projected on, so their neighbours' counts and shares take in part of that weight.", "The remaining notes are on the crystal's structure and ground state.", "r²SCAN binds monovalent Cu in oxides too weakly against divalent Cu and the metal, by about 0.1 eV for each Cu atom in our test against measurement. So it makes Cu₂O unstable against CuO and Cu, though the real one is stable.", "Without a U, the gap in r²SCAN+rVV10 of a compound with moments on an open d shell can be several times too narrow.", "r²SCAN+rVV10 can choose the wrong magnetic order, or give one to a crystal that really has none."], "caution": "The crystal's structure or ground state is in some doubt; see the notes after the results.", "values": {"filled_shells": {"Cu 3d": {"electrons_per_atom": 9.3, "centre_eV": -2.08, "lower_mark_eV": -4.3, "upper_mark_eV": -1.0}, "H 1s": {"electrons_per_atom": 0.5, "centre_eV": -6.72, "lower_mark_eV": -9.8, "upper_mark_eV": -3.5}, "C 2p": {"electrons_per_atom": 2.4, "centre_eV": -5.12, "lower_mark_eV": -9.5, "upper_mark_eV": -1.2}, "O 2p": {"electrons_per_atom": 4.8, "centre_eV": -3.94, "lower_mark_eV": -7.9, "upper_mark_eV": -1.2}}, "shares_within_0.3_eV_of_the_valence_band_top_percent": {"O 2p": 53, "Cu 3d": 29, "C 2p": 14, "the rest": 4}, "shares_within_0.3_eV_of_the_conduction_band_bottom_percent": {"Cu 3d": 59, "O 2p": 30, "C 2p": 6, "the rest": 5}, "shares_of_the_highest_filled_state_percent": {"O 2p": 50, "Cu 3d": 26, "C 2p": 20, "the rest": 3}, "shares_of_the_lowest_empty_state_percent": {"Cu 3d": 58, "O 2p": 29, "C 2p": 8, "the rest": 5}, "other_spins_edge_below_the_valence_band_top_eV": 0.43, "other_spins_edge_above_the_conduction_band_bottom_eV": 1.35, "top_and_bottom_have_opposite_spins": true}, "structure": {"cell": {"a": 6.736, "b": 6.783, "c": 11.875, "alpha": 105.26, "beta": 93.48, "gamma": 108.53}, "sites": [["Na", "2i", 0.3847, 0.3503, 0.8762], ["Cu", "1a", 0, 0, 0], ["H", "2i", 0.0145, 0.394, 0.7714], ["H", "2i", -0.0029, 0.7019, 0.5841], ["H", "2i", 0.0605, 0.8408, 0.2112], ["H", "2i", 0.1693, 0.4705, 0.0934], ["H", "2i", 0.129, 0.2137, 0.6352], ["H", "2i", 0.1905, 0.6834, 0.413], ["H", "2i", 0.2176, 0.6585, 0.0358], ["H", "2i", 0.2326, 0.1533, 0.3555], ["C", "2i", 0.1462, 0.8011, 0.81], ["C", "2i", 0.1655, 0.732, 0.5976], ["C", "2i", 0.2726, 0.7219, 0.5015], ["C", "2i", 0.2733, 0.7835, 0.711], ["C", "2i", 0.3923, 0.1437, 0.1528], ["C", "2i", 0.4003, 0.2493, 0.5869], ["C", "2i", 0.4012, 0.1838, 0.3683], ["C", "2i", 0.4897, 0.7626, 0.5181], ["C", "2i", 0.4925, 0.8267, 0.7286], ["O", "2i", -0.0076, 0.639, 0.8106], ["O", "2i", 0.046, 0.2579, 0.7575], ["O", "2i", 0.1951, 0.9882, 0.8848], ["O", "2i", 0.2034, -0.0029, 0.1232], ["O", "2i", 0.195, 0.2089, 0.5609], ["O", "2i", 0.253, 0.5325, 0.0388], ["O", "2i", 0.4776, 0.2624, 0.0942], ["O", "2i", 0.492, 0.2909, 0.6869]], "relaxed_in": "r²SCAN+rVV10", "starting_structure": "a measured one from the Crystallography Open Database"}, "ground_state": {"method": "r²SCAN+rVV10", "program": "our DFT code", "energy_above_hull_meV_per_atom": 125, "magnetic_order": "ferromagnetic", "kind_of_order_is_decided_in_this_method": false}, "notes_on_the_results": {"notes": ["The remaining notes are on the crystal's structure and ground state.", "Its volume ends 5% smaller than in the measured structure from which it began.", "The magnetic order is undecided, since the lowest states are too close to rank with confidence."]}, "run_times": {"this_property": ["Our DFT code, r²SCAN+rVV10 single point with density of states (53 atoms, 48 k-points, 405-point k-mesh for the density of states, spin-polarised): 7.9 min on 16 vCPUs (AMD EPYC)."]}}